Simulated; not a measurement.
{"formula": "Ba2Ir2Sn2N", "space_group": "C2/m", "property": "Mössbauer parameters", "of": {"nucleus": "193Ir"}, "method": {"name": "r²SCAN", "program": "dft", "known_error": "These runs use's own PAW data, which differ from the ground state's."}, "notes": ["Spin–orbit coupling is left out, which can move the gradients at and beside Ir and Sn. In our tests it moved some heavy elements' by next to nothing, and Bi's in Bi₂Se₃ by over half.", "Where the asymmetry is near 1, the signs and Vzz's axis say little."], "structure": {"cell": {"a": 12.352, "b": 4.442, "c": 8.014, "beta": 124.89}, "sites": [["Ba", "4i", 0.4389, 0, 0.186], ["Ir", "4i", 0.1707, 0, 0.2296], ["Sn", "4i", 0.1936, 0, 0.5917], ["N", "2a", 0, 0, 0]], "relaxed_in": "r²SCAN", "starting_structure": "a calculated one from the Alexandria database"}, "values": {"sites": {"Ir": {"isomer_shift_mm_per_s": 0.73, "quadrupole_splitting_mm_per_s": 1.4, "Vzz_1e21_V_per_m2": 7.85, "asymmetry": 1.0}}}, "ground_state": {"method": "r²SCAN", "program": "dft", "energy_above_hull_meV_per_atom": 37, "magnetic_order": "none"}, "notes_on_the_results": {"notes": ["The parameters are for atoms at rest. Velocities are for the γ ray of 73 keV. The splitting has the sign of eQVzz, for the ground level's tabulated quadrupole moment Q of +751 mb (Stone, IAEA, INDC(NDS)-0833, 2021).", "At Ir the asymmetry is so near 1 that the quadrupole splitting and Vzz have no sign.", "By Löwdin's projections in the DFT code, Ir's d orbitals hold 7.93 electrons, and dxy + dx²−y² − (dxz + dyz)/2 − dz² is −0.32, with z along the axis of Vzz. These counts move charge from anions to cations, so they compare only between sites with like neighbours, and to about 0.03 electron. A positive imbalance makes Vzz more positive, but uneven p orbitals, which aren't counted, often outweigh it.", "The isomer shift is against Ir metal, from the density at the nucleus by a straight line that is fitted to the measured shifts of 7 sites. So few sites make the known error itself unsure, and five of them are complex ions, which we calculated in salts of our own choice."]}, "run_times": {"this_property": ["r²SCAN single point with electric field gradients (7 atoms, 2,400 k-points): 23 s on 16 vCPUs (Intel Xeon).", "r²SCAN single point with electric field gradients on a coarser k-mesh as a check (7 atoms, 1,080 k-points): 1.9 min on 4 vCPUs (Intel Xeon).", "r²SCAN single point (7 atoms, 480 k-points): 32 s on 4 vCPUs (AMD EPYC).", "Together these used 16 vCPU-minutes."]}}